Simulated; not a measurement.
{"formula": "LaMg2InGe", "space_group": "I4mm", "property": "Bader charges", "method": {"name": "r²SCAN, with Bader's analysis of the density", "program": "our DFT code", "known_error": "In our tests on over 100 crystals, our DFT code's and VASP's mean charges of an element differed by 0.01 e in the median, and by about 0.3 e at most, in perchlorates, where our DFT code's match a calculation with all the electrons."}, "notes": ["A Bader charge is not an oxidation state: in a salt it's usually smaller, and in an alloy it also counts how the atoms share the space.", "Our own script averages the atoms' charges, and gives any maximum of the density on a bond between two like atoms of a non-metal or metalloid to those atoms.", "Electrons between the atoms, as in an electride, count as an atom's unless the density has a maximum there."], "caution": "The crystal's structure or ground state is in some doubt; see the notes after the results.", "values": {"mean_charges_e": {"La": 1.39, "Mg": 1.45, "In": -2.03, "Ge": -2.26}, "mean_basin_volumes_Å3": {"La": 26.1, "Mg": 7.7, "In": 42.3, "Ge": 38.3}}, "structure": {"cell": {"a": 4.48, "c": 12.177}, "sites": [["La", "2a", 0, 0, 0], ["Mg", "4b", 0, 0.5, 0.2355], ["In", "2a", 0, 0, 0.3821], ["Ge", "2a", 0, 0, 0.6012]], "relaxed_in": "r²SCAN", "starting_structure": "a calculated one from the Open Quantum Materials Database"}, "ground_state": {"method": "r²SCAN", "program": "our DFT code", "energy_above_hull_meV_per_atom": 39, "magnetic_order": "ferromagnetic"}, "notes_on_the_results": {"notes": ["The remaining notes are on the crystal's structure and ground state.", "DFT often gives a metal weak moments that the real one lacks, so this one's may not be real."]}, "run_times": {"this_property": ["Our DFT code, r²SCAN single point with Bader charges (5 atoms, 800 k-points, spin-polarised): 91 s on 4 vCPUs (Intel Xeon)."]}}